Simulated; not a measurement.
{"what": "The passage of one Re atom through monolayer h-BN with a six-atom hole (one ring) whose 6 rim atoms each carry one H.", "series": ["Metals through monolayer h-BN with a six-atom hole (one ring) whose 6 rim atoms each carry one H (the metal changes)", "Re through openings in monolayer h-BN (the opening changes)", "Re through sheets with a six-atom hole (one ring) whose 6 rim atoms each carry one H (the sheet changes)"], "method": "Plane-wave PAW DFT in our DFT code, with a smooth cutoff about 510 eV, Gaussian smearing of 0.01 eV, a dipole correction and a search for lower electronic states at each minimum and top. Structures, and every value that names no other method, are from r²SCAN+rVV10 on Γ alone, at its own lattice constant. The values of HSE06+rVV10, rev-vdW-DF2, RPBE are single points at those structures, and not their own minima or saddles. HSE06's rVV10 has our DFT code's own fitted damping. RPBE has no dispersion. VASP 6.6.1 repeated r²SCAN+rVV10's single points with its own PAW datasets, at 600 eV. The periodic cell is neutral, with one guest, and the sheet free-standing, with no substrate, metal film or field. Energies are static, with no zero-point or thermal terms, and with collinear spin and no spin–orbit coupling.", "search": "The learned potential PET-MAD-S 1.6 proposed the structures: it dropped the atom on up to ten spots of each face (or of one, where they're alike) and put it at 16 random places in the sheet, all within 3.5 Å of the defect's middle, and relaxed 1 way through, of which 1 had its minima relaxed in DFT. The minima and tops given here were then relaxed in r²SCAN+rVV10, with every atom free and the cell fixed, the tops by a climbing elastic band. The atom was also dropped into the widest channel in r²SCAN+rVV10 itself. The path is the lowest over all those hops, which may be joined through copies by symmetry. Hops that looked far lower than the highest weren't climbed. No path was tried on which the atom stays behind in place of one of the sheet's, so a lower route may exist.", "lab_check": "The barriers are unchecked, as we found no measured one for a metal's passage through a known opening. Against related measurements, mostly on supported sheets or bulk crystals, r²SCAN+rVV10 missed two of our marks. Taking a top under the free atom's energy plus 0.3 eV as passable, it gave 4 of 5 reported outcomes (3 of them inferred with DFT's help), but not the only one that was blocked, Au at bilayer silica. For K on graphene it gave a binding 46% (0.46 eV) stronger, and a height just over 7% lower, than those on graphite, against marks of 25% and 7%. It met our marks on 6 bond lengths in graphene's holes (1.2% off on average; 4 are EXAFS fits of N-doped carbon powders) and on adatoms' sites and magnetism (5 of 6 right, but not Co's site).", "known_errors": "The search can miss a lower path or minimum. A second one, with other random starts and twice the effort, moved 5 of 58 random cases' barriers by over 0.1 eV: one down by 0.4 eV (53%), and four up by 8 to 14%. Another learned potential led DFT to a barrier over 0.1 eV lower in 2 of 27 (by 4 to 5%), and to such a deeper minimum in 1 of 28 (by 7% of its binding). Cells about twice as large moved 10 barriers by 0.05 eV on average (1.5% of their mean, but 45% of the smallest), and their binding energies by up to 7%, though the cases that depend most on the k-mesh weren't among them. In 4 cases VASP, on the same structures, differed by up to 0.02 eV in the barrier (at most 8%) and up to 0.13 eV in the binding energy (29% of that one).", "definitions": "A minimum counts if the guest has pulled none of the sheet's atoms from its place and lies within 4.3 Å of the defect's axis, or else only where no other was found. A landing is the lowest such one that an atom dropped from that side relaxed into, which can lie within the sheet, or at which the proposed paths stopped at over 0.5 Å from the middle on that side, if the way from there has the same top. A barrier is the path's top over that landing, so it leaves out the energy to get away again afterwards. The binding energy is the free atom's and the empty sheet's, less that of the deepest minimum that counts, which needn't lie on the path. A height is over the sheet's middle plane, as that lies about the atom. The solid metal is hcp Re.", "doubts": ["Some of these results are doubtful; see the notes after them."], "empty_sheet": {"cell": "B33N33H6", "unstrained_lattice_constant_A": 2.499, "faces_are_alike": true, "widest_straight_channel_radius_to_the_nuclei_A": 1.73, "buckling_A": 0.03, "cell_moment_muB": {"r²SCAN+rVV10": 0.0, "HSE06+rVV10": 0.0, "rev-vdW-DF2": 0.0, "RPBE": 0.0, "r²SCAN+rVV10 in VASP": 0.0}, "highest_filled_and_lowest_empty_level_from_the_upper_vacuum_eV": {"r²SCAN+rVV10": [-6.09, -1.19], "HSE06+rVV10": [-6.64, -1.07]}, "about": "This is the lowest form that was found from starts near the plain cut. One whose atoms have hopped to other sites could be lower.", "largest_move_as_the_opening_relaxed_A": 0.18}, "free_atom_moment_muB": {"r²SCAN+rVV10": 5.0, "HSE06+rVV10": 5.0, "rev-vdW-DF2": 5.0, "RPBE": 5.0, "r²SCAN+rVV10 in VASP": 5.0}, "outcome": "A trap lies on the path, out of which the atom has to climb about 2.7 eV in r²SCAN+rVV10, more than the barrier from above. A negative barrier means that those single points put the top's structure under the landing's, so that they show no barrier at that structure.", "energies": {"barrier_from_above_eV": {"r²SCAN+rVV10": 0.24, "HSE06+rVV10": 0.25, "rev-vdW-DF2": -0.06, "RPBE": 0.11, "r²SCAN+rVV10 in VASP": 0.22}, "binding_energy_eV": {"r²SCAN+rVV10": 0.45, "HSE06+rVV10": 0.14, "rev-vdW-DF2": 0.09, "RPBE": -0.35}, "top_over_the_free_atom_eV": {"r²SCAN+rVV10": -0.22, "HSE06+rVV10": 0.11, "rev-vdW-DF2": -0.14, "RPBE": 0.46}, "deepest_minimum_over_the_solid_metal_eV": {"r²SCAN+rVV10": 7.51}, "top_over_the_solid_metal_eV": {"r²SCAN+rVV10": 7.74}, "deepest_minimum_over_an_adatom_on_the_perfect_sheet_eV": {"r²SCAN+rVV10": -0.23, "HSE06+rVV10": 0.07, "rev-vdW-DF2": 0.1, "RPBE": 0.18}, "top_over_an_adatom_on_the_perfect_sheet_eV": {"r²SCAN+rVV10": 0.01, "HSE06+rVV10": 0.32, "rev-vdW-DF2": 0.04, "RPBE": 0.29}}, "agreement": {"barrier_from_above": "The 4 functionals span 0.31 eV (129% of r²SCAN+rVV10's value), and differ in sign.", "binding_energy": "The 4 functionals span 0.80 eV (178% of r²SCAN+rVV10's value), and differ in sign.", "top_over_the_free_atom": "The 4 functionals span 0.68 eV (309% of r²SCAN+rVV10's value), and differ in sign."}, "landing_from_above": {"height_A": 1.44, "nearest_neighbours_A": {"H": [2.0], "B": [2.22]}, "guest_hirshfeld_moment_muB": 4.58, "guest_bader_charge_e": 0.28, "largest_move_of_a_sheet_atom_A": 0.59, "cell_moment_muB": {"r²SCAN+rVV10": 5.0, "HSE06+rVV10": 5.0, "rev-vdW-DF2": 5.0, "RPBE": 5.0, "r²SCAN+rVV10 in VASP": 5.0}, "highest_filled_and_lowest_empty_level_from_the_upper_vacuum_eV": {"r²SCAN+rVV10": [-4.7, -2.79], "HSE06+rVV10": [-5.06, -2.77]}}, "top_of_the_path": {"height_A": 1.0, "nearest_neighbours_A": {"H": [1.77], "B": [2.17]}, "guest_hirshfeld_moment_muB": 4.33, "guest_bader_charge_e": 0.32, "sheet_bonds_opened": ["B–H from 1.20 to 2.10 Å"], "largest_move_of_a_sheet_atom_A": 1.09, "cell_moment_muB": {"r²SCAN+rVV10": 5.0, "HSE06+rVV10": 5.0, "rev-vdW-DF2": 3.0, "RPBE": 3.0, "r²SCAN+rVV10 in VASP": 5.0}, "highest_filled_and_lowest_empty_level_from_the_upper_vacuum_eV": {"r²SCAN+rVV10": [-3.84, -3.12], "HSE06+rVV10": [-4.19, -2.86]}, "energy_of_bending_the_sheet_alone_eV": 3.45}, "lower_minimum_with_an_atom_of_the_sheet_out_of_its_place": {"under_the_deepest_that_counts_eV": 2.51, "height_A": -0.1, "from_the_axis_A": 1.11, "nearest_neighbours_A": {"H": [1.65, 1.66, 2.0], "N": [1.91], "B": [2.12]}, "sheet_bonds_opened": ["H–N from 1.00 to 3.04 Å", "B–H from 1.20 to 2.75 Å"]}, "path": {"about": "From above to below, in r²SCAN+rVV10. Energies count from the landing from above, and the images' include the smearing's entropy.", "steps": [{"minimum_eV": 0.0, "height_A": 1.44, "nearest_neighbours_A": {"H": [2.0], "B": [2.22]}}, {"hop": "climbed", "top_eV": 0.24, "images_height_A": [1.44, 1.84, 1.63, 1.0, 1.0, 0.09, -0.1, -0.07, -0.12], "images_eV": [0.0, 0.07, 0.02, 0.24, 0.24, -1.35, -1.89, -2.27, -2.32], "images_cell_moment_muB": [5.0, 5.0, 5.0, 5.0, 3.0, 1.0, 1.0, 1.0, 1.0]}, {"minimum_eV": -2.32, "height_A": -0.12, "nearest_neighbours_A": {"H": [1.65, 1.69, 1.84], "N": [1.96], "B": [2.3]}}, {"hop": "climbed", "top_eV": -1.96, "images_height_A": [-0.12, 0.04, -0.14, -0.25, -0.16, -0.81, -0.71, -0.13, 0.0], "images_eV": [-2.32, -2.37, -2.32, -1.96, -2.26, -2.04, -1.99, -2.46, -2.47], "images_cell_moment_muB": [1.0, 1.0, 1.0, 1.0, 1.0, 1.0, 1.0, 1.0, 1.0], "its_dips_relaxed": [{"minimum_eV": -2.39, "height_A": 0.1, "nearest_neighbours_A": {"H": [1.65, 1.68, 1.88], "N": [1.96], "B": [2.23]}}, {"minimum_eV": -2.32, "height_A": -0.13, "nearest_neighbours_A": {"H": [1.65, 1.68, 1.84], "N": [1.96], "B": [2.29]}}]}, {"minimum_eV": -2.47, "height_A": 0.0, "nearest_neighbours_A": {"H": [1.65, 1.66, 1.97], "N": [1.91], "B": [2.11]}}, {"hop": "not climbed, as it looked far lower than the highest"}, {"minimum_eV": -2.32, "height_A": 0.13, "nearest_neighbours_A": {"H": [1.65, 1.68, 1.85], "N": [1.96], "B": [2.29]}}, {"hop": "climbed", "top_eV": 0.22, "images_height_A": [0.13, 0.03, 0.03, 0.06, -0.06, -0.4, -1.57, -1.37, -1.44], "images_eV": [-2.32, -1.66, -2.31, -1.81, -2.5, -1.89, -0.29, 0.22, 0.0], "images_cell_moment_muB": [1.0, 1.0, 1.0, 1.0, 1.0, 1.0, 3.0, 3.0, 5.0], "its_dips_relaxed": [{"minimum_eV": -2.39, "height_A": -0.11, "nearest_neighbours_A": {"H": [1.65, 1.68, 1.88], "N": [1.96], "B": [2.23]}}, {"minimum_eV": -2.51, "height_A": -0.1, "nearest_neighbours_A": {"H": [1.65, 1.66, 2.0], "N": [1.91], "B": [2.12]}}]}, {"minimum_eV": 0.0, "height_A": -1.44, "nearest_neighbours_A": {"H": [2.0], "B": [2.22]}}], "crosses_this_far_from_the_axis_A": 1.1}, "structures": {"about": "Cartesian positions in Å, from r²SCAN+rVV10, of the guest and of 24 of the sheet's atoms about its way.", "cell": [[14.996, 0.0, 0.0], [-7.498, 12.987, 0.0], [0.0, 0.0, 14.0]], "empty": ["B -1.25 3.62 0.00", "N 0.00 2.95 0.00", "B 2.51 -2.89 0.01", "N 2.56 -1.48 0.01", "B 2.53 1.46 0.01", "N 3.75 0.73 0.01", "B 1.25 3.62 0.00", "N 2.51 2.89 0.01", "B 3.76 -0.72 0.01", "N -3.75 0.73 -0.01", "B -2.51 -2.89 -0.01", "N -1.25 -3.62 -0.01", "B -3.76 -0.72 -0.01", "N -2.56 -1.48 -0.02", "B -2.53 1.46 -0.01", "N -2.51 2.89 0.00", "B 0.00 -2.92 0.00", "N 1.25 -3.62 0.00", "H 0.00 -1.73 -0.01", "H -1.69 -0.97 -0.02", "H -1.50 0.86 -0.01", "H 0.00 1.95 0.01", "H 1.50 0.86 0.01", "H 1.69 -0.97 0.02"], "landing_from_above": ["Re -0.90 0.60 1.35", "B -1.26 3.63 -0.15", "N 0.00 2.97 -0.27", "B 2.50 -2.89 0.11", "N 2.55 -1.47 0.14", "B 2.53 1.47 0.01", "N 3.75 0.73 0.06", "B 1.26 3.63 -0.11", "N 2.51 2.89 -0.05", "B 3.75 -0.72 0.11", "N -3.75 0.71 -0.07", "B -2.51 -2.90 -0.06", "N -1.25 -3.62 -0.01", "B -3.77 -0.72 -0.11", "N -2.57 -1.49 -0.22", "B -2.48 1.43 0.03", "N -2.49 2.89 -0.11", "B -0.01 -2.93 0.05", "N 1.24 -3.61 0.09", "H -0.02 -1.72 0.09", "H -1.72 -1.01 -0.48", "H -1.45 0.83 -0.55", "H 0.01 2.01 -0.58", "H 1.48 0.87 0.04", "H 1.68 -0.97 0.14"], "top_of_the_path": ["Re -0.67 0.60 0.94", "B -1.27 3.64 -0.15", "N -0.01 3.00 -0.36", "B 2.50 -2.89 0.06", "N 2.54 -1.47 0.01", "B 2.52 1.48 0.02", "N 3.74 0.73 0.04", "B 1.25 3.64 -0.13", "N 2.49 2.90 -0.07", "B 3.75 -0.72 0.05", "N -3.74 0.72 -0.01", "B -2.52 -2.90 -0.06", "N -1.26 -3.61 -0.01", "B -3.77 -0.73 -0.06", "N -2.59 -1.49 -0.24", "B -2.49 1.45 0.12", "N -2.50 2.89 -0.08", "B -0.01 -2.93 0.05", "N 1.23 -3.61 0.05", "H -0.03 -1.72 0.14", "H -1.76 -1.00 -0.54", "H -0.87 0.50 -0.82", "H -0.02 2.08 -0.79", "H 1.46 0.88 0.10", "H 1.67 -0.98 -0.07"]}, "notes_on_the_results": {"doubts": ["The highest band stopped early, with forces of up to 0.04 eV/Å, though its top had settled."]}, "run_times": ["relaxation with r²SCAN+rVV10 in our DFT code (2 atoms): 4 s on 8 vCPUs (AMD EPYC).", "starting structures, relaxed by the learned potential PET-MAD-S 1.6 (72 atoms): 82 s on 4 vCPUs (AMD EPYC).", "r²SCAN+rVV10 relaxations in our DFT code, with searches for lower electronic states, 15 runs (72 to 73 atoms): 33 to 449 s each on 16 vCPUs (AMD EPYC).", "a search for resting places and paths, by the learned potential PET-MAD-S 1.6 (73 atoms): 1,631 s on 8 vCPUs (AMD EPYC).", "r²SCAN+rVV10 climbing elastic band in our DFT code, with a search for lower electronic states at its top, 3 runs (73 atoms): 942 to 2,290 s each on 16 vCPUs (AMD EPYC).", "single points in our DFT code, with searches for lower electronic states, by r²SCAN+rVV10, rev-vdW-DF2, RPBE, 4 runs (1 to 73 atoms): 37 to 158 s each on 16 vCPUs (AMD EPYC).", "HSE06+rVV10 single point in our DFT code, started from r²SCAN+rVV10's, with searches for lower electronic states, 4 runs (1 to 73 atoms): 15 to 55 s each on one H200.", "single points in our DFT code, with searches for lower electronic states, by r²SCAN+rVV10 (72 atoms): 40 s on 16 vCPUs (AMD EPYC).", "r²SCAN+rVV10 relaxation of the solid metal in our DFT code (2 atoms): 11 s on 8 vCPUs (AMD EPYC)."]}